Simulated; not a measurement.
{"formula": "Hf4TiZn5", "space_group": "P4/mmm", "property": "electric field gradients and quadrupole couplings", "method": {"name": "r²SCAN", "program": "dft", "known_error": "In our tests on 74 crystals, none a known magnet or with a U, 83 quadrupole couplings lay typically 10% from the measured ones, but small ones can be far off, and in four salts with nearly degenerate d orbitals Fe's Mössbauer splittings were mostly 1.6 to 3 times too large."}, "notes": ["The gradients are for atoms at rest. Vzz is the tensor's principal value of largest size. A coupling is the size of eQVzz/h, for the isotope's tabulated quadrupole moment Q (Stone, IAEA, INDC(NDS)-0833, 2021). A site's number counts its element's sites in the structure's order.", "Spin–orbit coupling is left out, which can move the gradients at and beside Hf. In our tests it moved some heavy elements' by next to nothing, and Bi's in Bi₂Se₃ by over half.", "The gradients are those of the magnetic state, whose order, uneven filling of the orbitals or slight distortion can give a site a gradient or an asymmetry that the structure's symmetry forbids. Where it makes a site's atoms differ, the largest is given. An NQR line leaves out the hyperfine field of that order, which would split it."], "caution": "Some of these results are doubtful; see the notes after them.", "values": {"sites": {"Hf1": {"Vzz_1e21_V_per_m2": -0.25, "asymmetry": 0.39, "isotope": "177Hf", "quadrupole_coupling_size_MHz": 20.3, "highest_NQR_line_MHz": 4.28}, "Hf2": {"Vzz_1e21_V_per_m2": 1.03, "asymmetry": 0.01, "isotope": "177Hf", "quadrupole_coupling_size_MHz": 83.9, "highest_NQR_line_MHz": 18.0}, "Ti": {"Vzz_1e21_V_per_m2": -0.7, "asymmetry": 0.63, "isotope": "49Ti", "quadrupole_coupling_size_MHz": 4.21, "highest_NQR_line_MHz": 0.864}, "Zn1": {"Vzz_1e21_V_per_m2": 0.07, "asymmetry": 0.27, "Vzz_axis": "along c", "isotope": "67Zn", "quadrupole_coupling_size_MHz": 0.219, "highest_NQR_line_MHz": 0.065}, "Zn2": {"Vzz_1e21_V_per_m2": -0.23, "asymmetry": 0.63, "Vzz_axis": "along c (towards a neighbouring Zn)", "isotope": "67Zn", "quadrupole_coupling_size_MHz": 0.67, "highest_NQR_line_MHz": 0.189}, "Zn3": {"Vzz_1e21_V_per_m2": -0.08, "asymmetry": 0.62, "Vzz_axis": "along c", "isotope": "67Zn", "quadrupole_coupling_size_MHz": 0.243, "highest_NQR_line_MHz": 0.069}}}, "structure": {"cell": {"a": 3.249, "c": 16.251}, "sites": [["Hf", "2g", 0, 0, 0.1934], ["Hf", "2g", 0, 0, 0.3978], ["Ti", "1a", 0, 0, 0], ["Zn", "1d", 0.5, 0.5, 0.5], ["Zn", "2h", 0.5, 0.5, 0.0896], ["Zn", "2h", 0.5, 0.5, 0.2955]], "relaxed_in": "r²SCAN", "starting_structure": "a calculated one from the Alexandria database"}, "ground_state": {"method": "r²SCAN", "program": "dft", "energy_above_hull_meV_per_atom": 18, "magnetic_order": "antiferromagnetic", "kind_of_order_is_decided_in_this_method": false}, "notes_on_the_results": {"notes": ["At Zn1, a coarser mesh of k-points changes the gradient by 36%.", "At Zn2, a coarser mesh of k-points changes the gradient by 7%.", "At Zn3, a coarser mesh of k-points changes the gradient by 25%.", "At Hf1, Hf2 and Ti, a coarser mesh of k-points may change the gradient by up to a quarter, or by 0.04 × 10²¹ V/m² where it is small.", "The remaining notes are on the crystal's structure and ground state.", "The magnetic order is undecided, since the lowest states are too close to rank with confidence. Only some starts reach its moments, and DFT often gives such a metal moments that the real one lacks, so this one's may not be real."]}, "run_times": {"this_property": ["r²SCAN single point with electric field gradients, 2 runs (20 atoms, spin-polarised): 96 s (264 k-points) and 3.1 min (520 k-points) on 16 vCPUs (Intel Xeon)."]}}